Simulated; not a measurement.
{"formula": "La3MoN5", "space_group": "I4/mcm", "property": "surface energy and band edges", "of": {"face": "(1 1 2)", "termination": "half a plane of La4N2, with 2 N at 1.15 Å beneath it as cut"}, "method": {"name": "r²SCAN on a slab, with HSE06 for the band edges that are marked so", "program": "dft", "known_error": "In our tests on ten faces, ionisation energies were on average 0.4 eV off in HSE06 and 0.8 in r²SCAN, and up to 1.1 and 1.7 too low (MgO), and seven faces' affinities 0.3 and 0.4 eV off on average, and up to 0.9 and 1.2; the surface energy is untested."}, "notes": ["The cut leaves half of one plane on each side, and a face that ends in a whole plane can have very different values.", "The cut breaks 32.0 La–N (2.48 to 2.93 Å) bonds per nm², for the two new faces together.", "The slab is bare and stoichiometric. A learned potential (PET-OMat) chose its cut and starting positions, from which r²SCAN relaxed it, with its middle held. A reconstruction may have been missed."], "caution": "Some of these results are doubtful; see the notes after them.", "structure": {"cell": {"a": 6.937, "c": 11.738}, "sites": [["La", "4a", 0, 0, 0.25], ["La", "8h", 0.1783, 0.6783, 0], ["Mo", "4b", 0, 0.5, 0.25], ["N", "4c", 0, 0, 0], ["N", "16l", 0.149, 0.649, 0.3462]], "relaxed_in": "r²SCAN", "starting_structure": "a calculated one from the Open Quantum Materials Database", "slab": {"atoms": 90, "thickness_A": 18.8, "surface_cell": {"a": 7.65, "b": 9.81, "gamma": 90.0}}}, "values": {"surface_energy_J_per_m2": 1.01, "ionisation_energy_eV": 2.19, "electron_affinity_eV": 1.19, "ionisation_energy_hse06_eV": 2.49, "electron_affinity_hse06_eV": 0.98, "gap_at_face_eV": 1.0, "tensile_surface_stress_averaged_over_directions_N_per_m": -0.6, "outer_atoms_move_out_from_slab_middle_A": {"N": -0.05, "La": {"least": -0.23, "greatest": -0.01}}}, "ground_state": {"method": "r²SCAN", "program": "dft", "energy_above_hull_meV_per_atom": 12, "magnetic_order": "none"}, "notes_on_the_results": {"notes": ["Relaxing forms new La–N bonds of 2.19 Å in place of severed ones.", "It moves N atoms by up to 1.7 Å, so the values are of a face that has rearranged, and may no longer end as it was cut.", "The surface energy isn't converged with thickness: a thinner slab gives 1.13 J/m².", "Relaxed in a learned potential, the crystal itself gains a little by distorting, which may have lowered this surface energy by up to 0.04 J/m².", "The surface stress isn't converged with thickness: a thinner slab gives -0.4 N/m.", "The remaining notes are on the crystal's structure and ground state.", "At its size, the gap in r²SCAN is typically 20 to 40% too narrow, by our tests, and can be under half the real one."]}, "run_times": {"this_property": ["The learned potential PET-OMat, first guess at the structure, which DFT may not use (18 atoms): 9 s on 4 vCPUs (AMD EPYC).", "The learned potential PET-OMat, screening and relaxations of candidate slabs, 3 runs (at most 128 atoms): from 3.2 min (1 face) to 13 min (12 faces) on 16 vCPUs (AMD EPYC), summing to 21 min.", "r²SCAN relaxation in a fixed cell, 6 runs (cell with vacuum): from 29 s (54 atoms, 8 k-points, 5 steps) to 2.2 min (108 atoms, 6 k-points, 8 steps) on 16 vCPUs (AMD EPYC), summing to 7.5 min.", "r²SCAN single point, 10 runs: from 14 s (54 atoms, 6 k-points, cell with vacuum) to 1.9 min (108 atoms, 12 k-points, cell with vacuum) on 16 vCPUs (AMD EPYC), summing to 7.0 min.", "r²SCAN single point, 2 runs (18 atoms): 31 s (108 k-points) and 32 s (150 k-points) on 4 vCPUs (AMD EPYC).", "r²SCAN single point with band energies, 3 runs (cell with vacuum): from 77 s (90 atoms, 15 k-points, bands at 14 k-points) to 2.8 min (108 atoms, 12 k-points, bands at 17 k-points) on 16 vCPUs (AMD EPYC), summing to 6.2 min.", "r²SCAN single point with band energies (18 atoms, 75 k-points, bands at 1 k-point): 13 s on 4 vCPUs (AMD EPYC).", "HSE06 single point with band energies (18 atoms, 75 k-points, bands at 5 k-points): 36 s on 16 vCPUs (AMD EPYC).", "HSE06 single point, 3 runs (6 k-points, cell with vacuum): from 2.0 min (54 atoms) to 4.8 min (72 atoms) on 16 vCPUs (AMD EPYC), summing to 9.3 min.", "Together these used 14 vCPU-hours.", "These runs were for 3 cuts of its faces together."]}}